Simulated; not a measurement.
{"material": "amorphous SiO₂/largely crystalline HfO₂ with an oxide layer of 50% Ca and 50% La", "family": "dipole layers between amorphous silica and largely crystalline hafnia", "design": {"dopant": "Ca", "codopant": "La", "share": 50}, "added_cations_1e14_per_cm2": {"Ca": 3.63, "La": 3.63}, "method": "Learned potentials made this structure. NEP89 quenched the two films, and PET-MAD relaxed them, and then, with every mass set to 25 u, melted the middle of the stack at 5000 K, held it at 3200 K for 4.5 ps, cooled it to 1400 K in 9 ps and then to 100 K, and relaxed it. r²SCAN at 500 eV (PAW, Γ point, dipole correction) then relaxed it for up to 12 steps, towards 0.12 eV/Å. Atoms tagged 0 stayed where the potentials put them, and those tagged 2 moved as one body. The undoped stacks' and crystalline oxides' values were calculated beforehand in the DFT code, with the same PAW files. A threshold shift is the vacuum step of a blank, which is the same stack with a layer of HfO₂, less this stack's.", "check_against_measurements": "This method missed its check: for six elements, differences between mean shifts were 0.32 V off, where 0.25 was allowed and predicting no change gives 0.44. That supports a large change's direction, and not its size. The other quantities are unchecked. No measured shift was compared for Ca.", "limits": "There is no silicon channel, gate metal or fixed charge, and the layer was put at the interface by hand. The potentials have no explicit long-range electrostatics. PET-MAD's energies favour large dipoles more than r²SCAN's do, so it probably exaggerates differences between layers. The slab's free faces can set its gap. The melt's height is fixed by an assumed volume for each oxide, which the added thickness mostly repeats.", "note": "This is one small glass. Its step scatters from glass to glass by 0.6 to 1.2 V, depending on the layer, so only the mean of many is a prediction. A state's shares are as the DFT code divides it among the atoms, and another division would give other shares.", "zero_of_the_shifts": "The blank only adds HfO₂ to HfO₂, which should shift nothing, yet its vacuum step lies 0.26 ± 0.05 V from that of the stack with no layer, for an unknown cause. So the zero of these shifts is unsure by about that much, and those from the blank were mostly more negative than the measured ones.", "threshold_shift_of_all_cells_V": {"mean": -0.722, "standard_error": 0.076, "cells": 127, "mean_from_the_stack_with_no_layer": -0.454}, "r2SCAN": {"vacuum_step_hafnia_less_silica_eV": -0.477, "slab_gap_eV": 4.261, "highest_filled_state_shares": {"O": 0.94, "Si": 0.0, "Hf": 0.02, "La": 0.03, "Ca": 0.02}, "lowest_empty_state_shares": {"O": 0.63, "Si": 0.11, "Hf": 0.04, "La": 0.16, "Ca": 0.07}, "threshold_shift_V": -1.093, "largest_force_left_eV_per_angstrom": 0.082, "dopants": {"Ca": {"effective_coordination_number": 4.43, "oxygen_bond_angstrom": 2.289, "share_of_its_oxygens_on_Si": 0.47, "share_of_its_oxygens_on_Hf": 0.53}, "La": {"effective_coordination_number": 4.73, "oxygen_bond_angstrom": 2.393, "share_of_its_oxygens_on_Si": 0.38, "share_of_its_oxygens_on_Hf": 0.56}}, "Si_O_Si_bridges": 44, "oxygens_on_one_Si": 8, "O_O_bonds": 0}, "structure_from_the_learned_potentials": {"cell_angstrom": [10.5, 10.5, 29.0], "elements": "O Si Si O O Si Si O O Si O O O O O O Si Si O O O O O Si O O O O O Si O O Si Si Si O O O O O Si O Si O O Si O Si O O O O O O Si Si Si O Si O Si O O O O O Si Si Si O O O O O O O Hf O O Hf Hf O Hf O Hf O O Hf O O O Hf O O Hf O Hf O O Hf O O O O Hf O O O Hf Hf O O O Hf O Hf O Hf O O O Hf O Hf O Hf O O O Hf O O Hf O O Hf O Hf O O O Hf O O La O Ca Ca La O O La O O Ca O O O Ca O O La", "tags": "011101101001001000001100111100000101100011010011010001100011010011011000122121121211212112122221111211222212211222212111211221121211122122112122111111111111111111", "positions_angstrom": [[3.617, 1.126, 7.333], [0.588, 2.463, 11.061], [7.699, 0.478, 11.672], [7.852, 0.882, 10.105], [2.63, 7.328, 5.507], [6.708, 4.696, 11.015], [3.109, 1.431, 11.383], [6.095, 4.151, 5.744], [4.811, 8.25, 11.168], [1.507, 3.139, 6.129], [9.418, 0.23, 5.96], [1.877, 8.024, 10.017], [2.141, 4.634, 5.89], [0.182, 6.115, 5.952], [6.068, 3.352, 10.216], [10.441, 2.784, 5.797], [6.279, 2.517, 5.934], [1.749, 6.162, 6.283], [7.219, 9.412, 6.812], [8.988, 1.961, 7.883], [10.378, 1.454, 9.989], [10.032, 2.998, 12.153], [2.459, 2.173, 5.233], [8.832, 9.543, 6.913], [6.42, 4.556, 12.557], [3.649, 10.487, 11.902], [8.596, 7.533, 10.771], [2.454, 6.462, 12.135], [9.32, 8.074, 6.517], [2.61, 7.685, 8.602], [4.846, 8.746, 6.274], [6.202, 2.205, 7.533], [6.778, 5.261, 6.734], [4.902, 9.489, 12.234], [9.443, 6.507, 6.888], [8.931, 9.91, 11.964], [7.827, 1.731, 12.686], [1.699, 2.822, 7.724], [9.465, 6.393, 8.52], [7.808, 2.2, 5.482], [9.081, 8.256, 12.143], [5.784, 5.98, 10.46], [3.26, 8.761, 6.05], [0.213, 6.018, 10.739], [5.09, 1.649, 5.217], [9.194, 1.832, 6.259], [3.15, 1.459, 9.765], [1.273, 7.128, 11.274], [9.324, 9.931, 8.412], [8.241, 4.962, 10.499], [3.969, 6.852, 8.916], [2.619, 8.9, 7.528], [6.53, 4.688, 8.234], [0.291, 8.158, 12.155], [9.106, 2.5, 13.404], [3.077, 2.262, 8.36], [6.088, 8.315, 7.18], [6.265, 6.781, 6.689], [9.232, 6.179, 10.1], [1.589, 3.538, 10.507], [3.602, 1.123, 5.702], [3.772, 2.598, 12.228], [8.343, 5.433, 6.39], [1.749, 6.509, 7.89], [6.296, 10.26, 11.945], [8.455, 7.833, 13.505], [5.746, 3.326, 8.611], [9.144, 0.917, 9.111], [5.218, 7.372, 9.875], [5.972, 8.356, 8.812], [3.092, 10.142, 5.2], [4.138, 3.494, 8.461], [3.739, 1.06, 16.835], [0.302, 7.917, 21.777], [0.351, 9.668, 23.732], [9.651, 2.892, 19.726], [1.717, 9.666, 22.257], [4.22, 6.208, 19.708], [1.59, 2.644, 15.859], [6.966, 2.66, 22.275], [0.459, 7.904, 19.62], [5.554, 0.915, 21.787], [8.1, 2.452, 18.552], [4.17, 7.813, 17.638], [9.557, 4.411, 23.367], [1.483, 10.325, 15.162], [8.409, 9.664, 23.797], [0.587, 4.328, 19.656], [9.012, 10.017, 16.592], [8.077, 4.41, 21.988], [6.789, 7.991, 17.843], [6.966, 6.161, 22.275], [3.152, 9.665, 23.791], [8.411, 6.164, 23.797], [1.716, 2.666, 22.254], [6.743, 9.594, 20.082], [5.303, 7.97, 19.41], [4.459, 4.748, 17.672], [1.522, 7.772, 18.013], [6.969, 9.662, 22.27], [9.116, 7.982, 18.935], [1.063, 0.741, 17.886], [5.596, 2.66, 23.747], [5.55, 4.409, 21.789], [1.715, 6.167, 22.256], [2.832, 7.917, 21.973], [7.109, 4.254, 18.194], [8.08, 7.912, 21.983], [9.556, 7.913, 23.367], [5.434, 4.469, 19.482], [9.374, 2.523, 16.944], [5.551, 7.906, 21.788], [8.41, 2.66, 23.8], [9.558, 0.913, 23.366], [5.596, 6.158, 23.747], [0.018, 0.884, 16.18], [0.3, 4.415, 21.775], [5.393, 0.91, 19.64], [9.826, 5.341, 18.412], [8.106, 6.001, 16.249], [0.353, 2.666, 23.732], [3.372, 3.016, 17.208], [6.73, 2.626, 20.174], [4.299, 4.414, 23.369], [5.595, 9.662, 23.738], [2.949, 6.259, 17.923], [1.414, 6.165, 20.139], [2.834, 0.914, 21.971], [9.044, 0.536, 19.256], [4.299, 7.913, 23.369], [4.256, 9.774, 19.474], [6.743, 0.897, 18.097], [0.395, 1.077, 19.701], [2.83, 4.418, 21.973], [0.352, 6.164, 23.733], [7.991, 9.649, 18.289], [0.305, 0.92, 21.775], [4.3, 0.913, 23.367], [1.252, 9.691, 20.112], [1.642, 2.628, 20.177], [8.082, 0.912, 21.98], [8.018, 6.206, 18.208], [3.153, 2.665, 23.784], [3.153, 6.167, 23.788], [3.356, 1.303, 14.621], [9.896, 1.339, 14.219], [2.771, 9.718, 17.722], [3.436, 4.536, 11.081], [6.459, 4.416, 14.931], [6.776, 6.184, 19.95], [4.684, 9.109, 13.774], [3.517, 7.031, 14.405], [8.761, 3.719, 14.371], [1.823, 4.3, 18.047], [0.518, 10.224, 13.166], [4.369, 2.616, 19.104], [2.321, 5.996, 15.984], [4.376, 3.217, 15.439], [7.195, 7.851, 15.297], [5.526, 6.42, 14.783], [1.524, 1.312, 11.89], [0.077, 4.442, 16.12]]}, "structure_after_r2SCAN": {"cell_angstrom": [10.5, 10.5, 29.0], "elements": "O Si Si O O Si Si O O Si O O O O O O Si Si O O O O O Si O O O O O Si O O Si Si Si O O O O O Si O Si O O Si O Si O O O O O O Si Si Si O Si O Si O O O O O Si Si Si O O O O O O O Hf O O Hf Hf O Hf O Hf O O Hf O O O Hf O O Hf O Hf O O Hf O O O O Hf O O O Hf Hf O O O Hf O Hf O Hf O O O Hf O Hf O Hf O O O Hf O O Hf O O Hf O Hf O O O Hf O O La O Ca Ca La O O La O O Ca O O O Ca O O La", "tags": "011101101001001000001100111100000101100011010011010001100011010011011000122121121211212112122221111211222212211222212111211221121211122122112122111111111111111111", "positions_angstrom": [[3.617, 1.126, 7.333], [0.736, 2.435, 10.907], [7.819, 0.499, 11.634], [8.016, 1.014, 10.117], [2.63, 7.328, 5.507], [6.746, 4.666, 10.971], [3.229, 1.361, 11.32], [6.095, 4.151, 5.744], [4.887, 8.193, 11.195], [1.507, 3.139, 6.129], [9.418, 0.23, 5.96], [1.87, 8.012, 10.016], [2.141, 4.634, 5.89], [0.182, 6.115, 5.952], [6.089, 3.324, 10.198], [10.441, 2.784, 5.797], [6.279, 2.517, 5.934], [1.749, 6.162, 6.283], [7.219, 9.412, 6.812], [8.988, 1.961, 7.883], [10.604, 1.394, 9.81], [10.072, 2.958, 11.882], [2.459, 2.173, 5.233], [8.832, 9.543, 6.913], [6.455, 4.5, 12.498], [3.722, 10.397, 11.87], [8.634, 7.514, 10.73], [2.48, 6.416, 12.099], [9.32, 8.074, 6.517], [2.61, 7.685, 8.602], [4.846, 8.746, 6.274], [6.202, 2.205, 7.533], [6.778, 5.261, 6.734], [5.06, 9.49, 12.167], [9.443, 6.507, 6.888], [9.035, 9.904, 11.874], [7.932, 1.692, 12.714], [1.699, 2.822, 7.724], [9.465, 6.393, 8.52], [7.808, 2.2, 5.482], [9.11, 8.254, 12.093], [5.8, 5.941, 10.424], [3.26, 8.761, 6.05], [0.239, 5.952, 10.712], [5.09, 1.649, 5.217], [9.194, 1.832, 6.259], [3.264, 1.377, 9.711], [1.288, 7.067, 11.249], [9.324, 9.931, 8.412], [8.269, 4.928, 10.452], [3.969, 6.852, 8.916], [2.619, 8.9, 7.528], [6.53, 4.688, 8.234], [0.308, 8.076, 12.148], [9.278, 2.509, 13.243], [3.077, 2.262, 8.36], [6.088, 8.315, 7.18], [6.265, 6.781, 6.689], [9.258, 6.149, 10.089], [1.776, 3.51, 10.41], [3.602, 1.123, 5.702], [3.937, 2.493, 12.171], [8.343, 5.433, 6.39], [1.749, 6.509, 7.89], [6.385, 10.294, 11.739], [8.405, 7.862, 13.414], [5.746, 3.326, 8.611], [9.253, 0.925, 9.085], [5.236, 7.342, 9.863], [5.972, 8.356, 8.812], [3.092, 10.142, 5.2], [4.138, 3.494, 8.461], [4.07, 1.001, 16.73], [0.593, 7.921, 21.422], [0.642, 9.672, 23.376], [9.893, 2.9, 19.411], [2.008, 9.671, 21.902], [4.5, 6.205, 19.436], [1.928, 2.593, 15.6], [7.257, 2.664, 21.92], [0.704, 7.911, 19.273], [5.845, 0.919, 21.432], [8.37, 2.454, 18.199], [4.385, 7.77, 17.346], [9.848, 4.415, 23.012], [1.79, 10.264, 14.888], [8.7, 9.668, 23.442], [0.809, 4.324, 19.325], [9.342, 10.068, 16.299], [8.368, 4.414, 21.633], [7.011, 8.045, 17.537], [7.256, 6.165, 21.92], [3.443, 9.669, 23.436], [8.702, 6.168, 23.442], [2.007, 2.67, 21.899], [7.034, 9.62, 19.741], [5.586, 7.972, 19.114], [4.683, 4.743, 17.399], [1.758, 7.772, 17.676], [7.26, 9.666, 21.915], [9.374, 7.995, 18.568], [1.382, 0.77, 17.602], [5.886, 2.664, 23.392], [5.841, 4.414, 21.434], [2.006, 6.171, 21.901], [3.123, 7.921, 21.618], [7.364, 4.25, 17.824], [8.371, 7.916, 21.628], [9.847, 7.917, 23.012], [5.722, 4.457, 19.163], [9.704, 2.524, 16.658], [5.842, 7.91, 21.433], [8.701, 2.664, 23.445], [9.849, 0.918, 23.01], [5.887, 6.162, 23.392], [0.348, 0.908, 15.91], [0.591, 4.419, 21.42], [5.667, 0.907, 19.281], [10.079, 5.356, 18.041], [8.171, 6.096, 15.936], [0.644, 2.67, 23.377], [3.625, 2.972, 16.986], [7.019, 2.622, 19.819], [4.59, 4.418, 23.014], [5.886, 9.666, 23.383], [3.17, 6.225, 17.753], [1.714, 6.169, 19.749], [3.125, 0.918, 21.616], [9.293, 0.552, 18.936], [4.59, 7.917, 23.014], [4.545, 9.751, 19.21], [7.013, 0.913, 17.721], [0.637, 1.09, 19.379], [3.121, 4.423, 21.618], [0.643, 6.168, 23.378], [8.269, 9.676, 17.935], [0.596, 0.924, 21.42], [4.591, 0.917, 23.012], [1.523, 9.687, 19.75], [1.889, 2.641, 19.83], [8.374, 0.917, 21.625], [8.276, 6.244, 17.866], [3.444, 2.669, 23.428], [3.444, 6.171, 23.433], [3.752, 1.17, 14.474], [10.184, 1.384, 13.979], [3.018, 9.689, 17.54], [3.598, 4.483, 11.174], [6.634, 4.464, 14.86], [7.064, 6.19, 19.608], [5.002, 9.208, 13.744], [3.525, 7.189, 14.312], [8.987, 3.76, 14.178], [2.072, 4.268, 17.763], [0.712, 10.183, 12.976], [4.636, 2.639, 18.873], [2.446, 5.917, 15.76], [4.707, 3.099, 15.279], [7.019, 7.924, 15.091], [5.474, 6.397, 14.586], [1.642, 1.311, 11.778], [0.412, 4.458, 15.811]]}, "run_times": ["melt and quench of 2 cells with the learned potential PET-MAD, 64 runs (162 atoms): 2,109 to 5,651 s each on 4 vCPUs (AMD EPYC, Intel Xeon).", "r²SCAN relaxation, 128 runs (162 atoms): 99 to 1,797 s each on 16 vCPUs (AMD EPYC, Intel Xeon).", "HSE06 single point, 4 runs (162 atoms): 420 to 709 s each on 16 vCPUs (AMD EPYC)."]}